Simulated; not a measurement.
{"subject": "Segregation of P to the coincidence interface of Cu(111) with two sheets of graphene", "series": ["Guests at the coincidence interface of Cu(111) with two sheets of graphene, in which the guest changes", "P at the interfaces of Cu (fcc), in which the other material or the faces that meet changes"], "method": "Plane-wave PAW r²SCAN+rVV10, at a cutoff of 450 eV, with no spin–orbit coupling, zero-point energy or entropy. The periodic cell has 136 sites and one guest for every 0.66 nm² of the interface, 8.7 Å from its images. Its size is fixed, and its second interface, whose atoms are held, is 15.5 Å away across the Cu. The learned potential PET-MAD proposed forms at the interface from 64 starts. r²SCAN+rVV10 relaxed 7 of those forms, mostly the likeliest to be lowest. The perfect crystal, in a cell of 108 sites, was searched likewise. The starts had the guest both on sites and in holes, and an atom that it replaces goes to the perfect crystal. A guest beside a vacancy wasn't tried, and a large one may lie lower there. Nor was it tried on the sites of the C or inside that, where it may lie lower. Relaxations ran to 0.015 eV/Å, looser than the program's default, on 6 k-points with a Gaussian smearing of 0.25 eV. Each energy is a single point on 36 k-points, at a smearing of 0.15 eV, with a search for lower electronic states, extrapolated to no smearing. In those the program solves a few k-points and interpolates to the rest, which isn't its default, and the search's trials take a coarser mesh. The other cells' meshes are about as dense. The other methods are such single points on r²SCAN+rVV10's lowest structures, scaled to their own volume of Cu: rev-vdW-DF2 (390 eV, lengths × 1.0138) and RPBE+D4 (390 eV, lengths × 0.998). Neighbours are an element's atoms up to 1.25 times as far as its nearest. A segregation energy is a form's energy less that of the guest's lowest form in the perfect crystal, so a negative one means that the interface binds it. Whether the guest would dissolve or precipitate isn't tested.", "known_errors": "In our tests on 6 cases at interfaces, twice the area moved the lowest segregation energy by 0.04 eV on average (8% of the mean size, and at most 0.11 eV), and the change in the work of separation by 0.07 eV on average (8% of the mean size, and at most 0.18 eV). Harder searches on other potentials found a form over 0.05 eV lower, in the bulk or at the interface, in none of 20 random cases, and on the faces in 4 of 20. None of those tests had a compound wire or SiO2. ", "lab_check": "Too few measurements could be compared to pass or fail our segregation energies at interfaces. Against the only one, a loosely measured enthalpy at Al's interface with Al₂O₃, r²SCAN bound the guest too weakly, by 57% of the measured size.", "clean_interface": {"method": "r²SCAN+rVV10", "surface_cells_of_wire_and_partner": [12, 13], "angle_between_their_shortest_lattice_vectors_deg": 16.1, "wire_strain_percent": 0, "partner_principal_strains_percent": [-1.5, -1.5], "wire_thickness_A": 15.5, "partner_thickness_A": 6.6, "wire_atoms_in_a_full_layer": 12, "wire_atoms_added_at_the_interface": 0, "wires_outer_layers": [{"atoms": 12, "spacing_from_the_partners_first_layer_A": 3.26}], "pairs_across_the_interface": {"Cu-C": {"shortest_A": 3.28}}, "work_of_separation_J_m2": 0.49, "work_of_parting_one_layer_within_the_wire_J_m2": 3.25, "found_by": "learned potentials' searches over translations and the number of the wire's atoms, with the lowest forms relaxed in r²SCAN+rVV10. The orientation and termination were chosen, and the interface was kept sharp."}, "in_the_perfect_crystal": [{"form": "in place of Cu", "r²SCAN+rVV10": {"site_without_the_guest": {"neighbours": "12 Cu at a mean 2.52 Å", "Voronoi_volume_A3": 11.3}, "guest_to_neighbours_A": {"Cu": [2.51, 2.51, 2.51, 2.51, 2.52, 2.52, 2.52, 2.52, 2.52, 2.52, 2.52, 2.52]}, "guest_Voronoi_volume_A3": 11.3, "largest_move_of_the_host_A": 0.03, "guest_Bader_charge_e": -0.56, "guest_Hirshfeld_moment_muB": 0.0}, "rev-vdW-DF2": {"guest_Hirshfeld_moment_muB": 0.0}, "RPBE+D4": {"guest_Hirshfeld_moment_muB": 0.0}}], "at_the_interface": [{"form": "in place of Cu, 1.6 Å from the plane (the roomiest site)", "such_places_per_nm2": 4.56, "r²SCAN+rVV10": {"site_without_the_guest": {"neighbours": "9 Cu at a mean 2.51 Å and 8 C at a mean 3.72 Å", "Voronoi_volume_A3": 14.2}, "guest_to_neighbours_A": {"Cu": [2.49, 2.49, 2.49, 2.49, 2.5, 2.5, 2.5, 2.5, 2.5], "C": [3.35, 3.46, 3.63, 3.75, 3.84, 3.96, 3.99, 4.08]}, "guest_Voronoi_volume_A3": 14.1, "largest_move_of_the_host_A": 0.07, "guest_Bader_charge_e": -0.6, "guest_Hirshfeld_moment_muB": 0.0, "segregation_energy_eV": -1.0}, "rev-vdW-DF2": {"guest_Hirshfeld_moment_muB": 0.0}, "RPBE+D4": {"guest_Hirshfeld_moment_muB": 0.0}}, {"form": "in place of Cu, 1.6 Å from the plane", "such_places_per_nm2": 4.56, "r²SCAN+rVV10": {"site_without_the_guest": {"neighbours": "9 Cu at a mean 2.51 Å and 8 C at a mean 3.72 Å", "Voronoi_volume_A3": 14.2}, "guest_to_neighbours_A": {"Cu": [2.49, 2.49, 2.49, 2.49, 2.49, 2.49, 2.5, 2.5, 2.5], "C": [3.35, 3.47, 3.61, 3.76, 3.84, 3.97, 3.98, 4.07]}, "guest_Voronoi_volume_A3": 14.1, "largest_move_of_the_host_A": 0.07, "guest_Bader_charge_e": -0.6, "guest_Hirshfeld_moment_muB": 0.0, "segregation_energy_eV": -1.0}}, {"form": "in place of Cu, 1.6 Å from the plane", "such_places_per_nm2": 4.56, "r²SCAN+rVV10": {"site_without_the_guest": {"neighbours": "9 Cu at a mean 2.51 Å and 8 C at a mean 3.69 Å", "Voronoi_volume_A3": 14.2}, "guest_to_neighbours_A": {"Cu": [2.48, 2.48, 2.49, 2.5, 2.5, 2.5, 2.5, 2.5, 2.5], "C": [3.39, 3.42, 3.67, 3.73, 3.87, 3.93, 3.95, 3.98]}, "guest_Voronoi_volume_A3": 14.1, "largest_move_of_the_host_A": 0.09, "guest_Bader_charge_e": -0.6, "guest_Hirshfeld_moment_muB": 0.0, "segregation_energy_eV": -1.0}}, {"form": "in place of Cu, 1.6 Å from the plane", "such_places_per_nm2": 4.56, "r²SCAN+rVV10": {"site_without_the_guest": {"neighbours": "9 Cu at a mean 2.51 Å and 8 C at a mean 3.70 Å", "Voronoi_volume_A3": 14.2}, "guest_to_neighbours_A": {"Cu": [2.49, 2.49, 2.49, 2.49, 2.49, 2.5, 2.5, 2.5, 2.5]}, "guest_Voronoi_volume_A3": 14.1, "largest_move_of_the_host_A": 0.06, "guest_Bader_charge_e": -0.6, "guest_Hirshfeld_moment_muB": 0.0, "segregation_energy_eV": -0.99}}, {"form": "on a site of Cu, whose atom it has pushed into a hole, 1.6 Å from the plane", "such_places_per_nm2": 4.56, "r²SCAN+rVV10": {"site_without_the_guest": {"neighbours": "9 Cu at a mean 2.51 Å and 8 C at a mean 3.72 Å", "Voronoi_volume_A3": 14.2}, "guest_off_that_site_A": 0.35, "guest_to_neighbours_A": {"Cu": [2.16, 2.28, 2.31, 2.36, 2.39, 2.44, 2.52, 2.64]}, "guest_Voronoi_volume_A3": 12.0, "largest_move_of_the_host_but_for_the_pushed_atom_A": 0.26, "guest_Bader_charge_e": -0.55, "guest_Hirshfeld_moment_muB": 0.0, "segregation_energy_eV": 0.08}}, {"form": "in place of Cu, 3.7 Å from the plane (the tightest site)", "such_places_per_nm2": 4.56, "r²SCAN+rVV10": {"site_without_the_guest": {"neighbours": "12 Cu at a mean 2.51 Å", "Voronoi_volume_A3": 11.2}, "guest_to_neighbours_A": {"Cu": [2.46, 2.46, 2.46, 2.51, 2.51, 2.51, 2.51, 2.51, 2.52, 2.56, 2.57, 2.57]}, "guest_Voronoi_volume_A3": 11.2, "largest_move_of_the_host_A": 0.05, "guest_Bader_charge_e": -0.54, "guest_Hirshfeld_moment_muB": 0.0, "segregation_energy_eV": 0.09}}], "lowest_form": {"segregation_energy_eV": {"r²SCAN+rVV10": -1.0, "rev-vdW-DF2": -0.82, "RPBE+D4": -0.88}, "agreement": "The methods agree on the sign. In r²SCAN+rVV10, rev-vdW-DF2 and RPBE+D4 the interface binds the guest. They span 0.18 eV, or 18% of the largest."}, "cohesion": {"method": "The cell is parted between its two materials by 13 Å of vacuum, with a dipole correction, and relaxed. The change in the work of separation is the guest's energy on the faces less that in its lowest form at the interface (Rice and Wang's measure), so a positive one strengthens it and a negative one embrittles it. This is ideal brittle parting, with no plasticity, and it matters only as far as the guest gathers there. r²SCAN+rVV10 relaxed 5 of the potential's forms on the faces. The two materials stay joined at the cell's second interface.", "lab_check": "This sort missed its lab check, of the sign of a guest's effect on adhesion. With the guest in the lowest form that counted on either face, r²SCAN (in some cases r²SCAN+rVV10) had the right sign in 12 of 13 cases where it lowers a measured adhesion, and in 6 of 11 where it raises one (3 of 11 before we found values on oxides' faces unsound, and stopped counting them). With the guest kept on the wire's face those were 9 of 13 and 9 of 11. Most of the measurements are loose, and a bare face can be far more reactive than a real one.", "with_the_guest_on_the_face_of_the_wire": {"form": "in place of Cu, in the outermost plane of the face of Cu", "r²SCAN+rVV10": {"site_without_the_guest": {"neighbours": "9 Cu at a mean 2.51 Å"}, "guest_to_neighbours_A": {"Cu": [2.49, 2.49, 2.5, 2.5, 2.5, 2.5, 2.52, 2.53, 2.53]}, "largest_move_of_the_host_A": 0.13, "guest_Bader_charge_e": -0.6, "guest_Hirshfeld_moment_muB": 0.0, "change_in_work_function_eV": -0.1, "segregation_energy_eV": -1.04}, "rev-vdW-DF2": {"guest_Hirshfeld_moment_muB": 0.0}, "RPBE+D4": {"guest_Hirshfeld_moment_muB": 0.0}, "change_in_work_of_separation_eV_per_guest": {"r²SCAN+rVV10": -0.03, "rev-vdW-DF2": 0.0, "RPBE+D4": -0.05}, "at_this_coverage": {"r²SCAN+rVV10": {"J_m2": -0.01, "percent_of_the_clean_work": -1.5}}, "agreement": "In r²SCAN+rVV10, rev-vdW-DF2 and RPBE+D4 the value is within 0.05 eV of zero."}, "with_the_guest_on_the_face_of_the_other_material": {"form": "added, 3.4 Å beyond the outermost plane of the face of C", "r²SCAN+rVV10": {"guest_to_neighbours_A": {"C": [3.62, 3.63, 3.64, 3.65, 3.67, 3.68, 4.32, 4.34, 4.36, 4.38, 4.41, 4.42]}, "largest_move_of_the_host_A": 0.09, "guest_Bader_charge_e": 0.01, "guest_Hirshfeld_moment_muB": 2.88, "change_in_work_function_eV": 0.13, "segregation_energy_eV": 3.42}, "rev-vdW-DF2": {"guest_Hirshfeld_moment_muB": 2.88}, "RPBE+D4": {"guest_Hirshfeld_moment_muB": 2.88}, "change_in_work_of_separation_eV_per_guest": {"r²SCAN+rVV10": 4.42, "rev-vdW-DF2": 4.24, "RPBE+D4": 4.93}, "at_this_coverage": {"r²SCAN+rVV10": {"J_m2": 1.08, "percent_of_the_clean_work": 219.4}}, "agreement": "The methods agree on the sign. In r²SCAN+rVV10, rev-vdW-DF2 and RPBE+D4 it raises the work of this parting, which isn't the easiest. They span 0.69 eV, or 14% of the largest."}}, "structure": {"about": "The lowest form at the interface, relaxed in r²SCAN+rVV10, in Å, from the guest outwards. The interface is normal to z.", "cell": [[7.552, 4.36, 0.0], [-7.552, 4.36, 0.0], [0.0, 0.0, 22.1]], "atoms": "P 0.00 0.00 0.00; Cu 1.24 2.15 0.03; Cu 1.24 0.71 -2.04; Cu -1.25 0.71 -2.04; Cu -1.25 2.16 0.02; Cu -1.25 -2.16 0.02; Cu 1.25 -2.16 0.03; Cu 0.00 -1.44 -2.04; Cu -2.50 -0.01 0.02; Cu 2.50 -0.01 0.02; C -0.44 0.10 3.32; C 0.91 0.44 3.31; Cu 0.00 2.91 -2.04; Cu 2.53 -1.47 -2.04; Cu -2.53 -1.47 -2.04; C -0.83 -1.24 3.31; C -1.41 1.11 3.30; C 1.88 -0.57 3.30; C 1.30 1.78 3.29; C 0.14 -2.25 3.29; C 1.49 -1.91 3.28; C -1.02 2.45 3.28; C -2.18 -1.58 3.30; C 0.33 2.78 3.28; Cu 2.50 2.89 -2.01; Cu -2.51 2.89 -2.02; Cu 3.76 0.71 -2.02; Cu -3.77 0.71 -2.01; Cu 1.26 -3.62 -2.01; Cu -1.26 -3.62 -2.02; Cu 0.00 1.45 -4.09; Cu 1.26 -0.74 -4.09; Cu -1.26 -0.74 -4.09; Cu 0.00 4.36 0.00; Cu 3.78 2.17 -0.01; Cu -3.78 2.17 0.00; C -2.77 0.77 3.29; C -3.15 -0.57 3.29; C 3.24 -0.23 3.29; C 2.66 2.11 3.29; C -0.25 -3.59 3.28; Cu 2.51 1.44 -4.06; Cu -2.52 1.44 -4.06; Cu 0.00 -2.91 -4.07; C 3.62 1.11 3.29; C 2.46 -2.92 3.27; Cu 5.04 0.00 0.01; Cu -5.04 -0.01 0.01; C -3.73 1.78 3.28; C 4.20 -1.24 3.28; Cu 1.26 3.63 -4.07; Cu -1.26 3.63 -4.07; Cu 3.78 -0.74 -4.07; Cu -3.78 -0.74 -4.07; C -4.51 -0.90 3.28; Cu 0.00 -0.01 -6.14; C 4.98 1.44 3.30; C -5.48 0.10 3.27; C 5.56 -0.91 3.28; Cu -1.26 2.17 -6.13; Cu 1.26 2.17 -6.13; Cu 5.03 1.44 -4.07; Cu -2.52 -0.01 -6.13; Cu 2.52 -0.01 -6.13; Cu 1.26 -2.19 -6.13; Cu -1.26 -2.19 -6.13; Cu -5.04 1.44 -4.07; C 0.96 0.43 6.57; C 0.58 -0.91 6.58; C 0.00 1.44 6.57; C -0.78 -1.25 6.58; C -1.36 1.10 6.57; C -1.75 -0.24 6.58; C 5.95 0.44 3.29; C 2.32 0.77 6.58; C 1.54 -1.92 6.58; C 0.38 2.78 6.57; C -1.17 -2.59 6.58; C -2.33 2.11 6.58; C -3.10 -0.57 6.58; C 3.29 -0.24 6.58; C 2.90 -1.58 6.58; C 2.71 2.11 6.58; C 1.16 -3.26 6.58; C 1.74 3.11 6.58; C -0.20 -3.59 6.58; Cu 0.00 4.35 -6.12; Cu -3.78 2.17 -6.12; Cu 3.78 2.17 -6.12; C -6.83 -0.23 3.27; C -0.59 3.79 6.58; C -3.49 -1.92 6.58; C -3.68 1.77 6.58; C -4.07 0.43 6.58; Cu -5.03 -0.01 -6.12; Cu 5.04 -0.01 -6.12; C 4.64 0.10 6.58; Cu -1.26 0.72 -8.18; Cu 1.26 0.72 -8.18; Cu 0.00 -1.47 -8.18; C 5.03 1.44 6.58; C -5.43 0.10 6.58; Cu 0.00 2.90 -8.18; Cu 2.52 -1.47 -8.18; Cu -2.52 -1.47 -8.18; C 5.61 -0.91 6.58; Cu -2.52 2.90 -8.18; Cu 2.52 2.90 -8.18; Cu 3.78 0.72 -8.18; Cu -3.78 0.72 -8.18; Cu 0.00 -0.02 9.84; Cu 1.25 2.17 9.84; Cu 2.51 -0.01 9.84; Cu -1.26 2.16 9.84; Cu 1.26 -2.19 9.84; Cu -2.52 -0.02 9.84; Cu -1.26 -2.20 9.84; Cu -0.01 1.44 -10.22; Cu 1.25 -0.74 -10.22; Cu -1.26 -0.74 -10.23; Cu 6.29 0.71 -8.18; Cu -6.30 0.71 -8.18; Cu 2.51 1.44 -10.23; Cu -2.53 1.44 -10.23; Cu -0.01 -2.92 -10.23; Cu 3.77 2.17 9.84; Cu -0.01 4.35 9.84; Cu -3.78 2.16 9.84; Cu 1.25 3.62 -10.23; Cu -1.27 3.62 -10.23; Cu 3.77 -0.74 -10.23; Cu -3.78 -0.74 -10.23; Cu 5.03 -0.02 9.84; Cu -5.04 -0.02 9.84; Cu 5.03 1.44 -10.23; Cu -5.04 1.44 -10.23"}, "run_times": ["r²SCAN+rVV10 stresses of the perfect crystal, for its lattice, in the DFT code (1 atoms): 5 s on 16 vCPUs (AMD EPYC).", "relaxations with the learned potential PET-MAD, which propose the guest's sites, 3 runs (108 to 136 atoms): 182 to 329 s each on 16 vCPUs (AMD EPYC).", "r²SCAN+rVV10 relaxation, 20 runs (108 to 137 atoms): 95 to 2,676 s each on 8 vCPUs (AMD EPYC, AMD EPYC 9755, Intel Xeon).", "r²SCAN+rVV10 single point, with a search for lower electronic states, in the DFT code, 10 runs (108 to 137 atoms): 357 to 1,494 s each on 16 vCPUs (AMD EPYC, Intel Xeon).", "rev-vdW-DF2 stresses of the perfect crystal, for its lattice, in the DFT code (1 atoms): 6 s on 16 vCPUs (AMD EPYC).", "rev-vdW-DF2 single point, with a search for lower electronic states, in the DFT code, 2 runs (108 atoms): 392 to 579 s each on 8 vCPUs (AMD EPYC, AMD EPYC 9755).", "RPBE+D4 stresses of the perfect crystal, for its lattice, in the DFT code (1 atoms): 6 s on 16 vCPUs (AMD EPYC).", "RPBE+D4 single point, with a search for lower electronic states, in the DFT code, 2 runs (108 atoms): 452 to 1,246 s each on 8 vCPUs (AMD EPYC, Intel Xeon).", "rev-vdW-DF2 single point, with a search for lower electronic states, in the DFT code, 3 runs (136 to 137 atoms): 22 to 57 s each on one H100.", "rev-vdW-DF2 single point, with a search for lower electronic states, in the DFT code (136 atoms): 227 s on 16 vCPUs (AMD EPYC).", "RPBE+D4 single point, with a search for lower electronic states, in the DFT code, 3 runs (136 to 137 atoms): 20 to 32 s each on one H100.", "RPBE+D4 single point, with a search for lower electronic states, in the DFT code (136 atoms): 257 s on 16 vCPUs (AMD EPYC).", "r²SCAN+rVV10 relaxation (137 atoms): 50 s on one H100.", "r²SCAN+rVV10 single point, with a search for lower electronic states, in the DFT code, 2 runs (136 to 137 atoms): 53 to 59 s each on one H100.", "rev-vdW-DF2 single point, with a search for lower electronic states, in the DFT code (136 atoms): 24 s on one H200.", "RPBE+D4 single point, with a search for lower electronic states, in the DFT code (136 atoms): 29 s on one H200."]}